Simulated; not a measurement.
{"formula": "Y6Au2TeSe3", "space_group": "C2/m", "property": "optical response and colour of a metal", "method": {"name": "r²SCAN+rVV10", "program": "dft", "known_error": "In our tests on 21 metals, its reflectance near 633 nm missed the measured one by 4 percentage points in the median, but by 19 to 28 in copper, TiN and AuAl₂, and in an earlier test by 38 in VN."}, "notes": ["The spectrum is that of independent particles, without local fields or spin–orbit coupling. The free electrons' damping isn't calculated, but taken as 0.1 eV. The transitions between bands are smeared by 0.1 eV, and their lifetimes, which would smooth peaks and dips, are left out.", "A reflectance is a flat surface's at normal incidence, and the colour is that of its mirror reflection in daylight. They and ε are means over polarisations. The film is free-standing and has that mean ε, and the sunlight is AM1.5G. The sphere is far smaller than the wavelength, and a value for a range is a mean over photon energy. The dip is the lowest clear local minimum from 390 to 750 nm, and its place is only rough.", "The lowest plasmon is taken as the first energy at which ε₁ rises through zero with an ε₂ under 2, or under 5 if that zero is sharp. The strongest peak of energy loss can lie far higher. Over 8 eV ε₁ often grazes zero, so the plasmon can be many eV wide, and another zero could have counted. Its energy hasn't been tested against measurement."], "values": {"unscreened_plasma_energy_of_free_electrons_eV": 2.71, "least_unscreened_plasma_energy_over_polarisations_eV": 2.31, "polarisation_of_plasmon_and_onset": "in the direction in which the crystal conducts best", "lowest_plasmon_eV": 14.89, "interband_onset_eV": null, "reflectance_percent": {"450 nm": 26, "550 nm": 36, "633 nm": 39, "650 nm": 40}, "permittivity_at_633_nm": {"ε1": 0.27, "ε2": 9.0}, "dip_in_reflectance": {"wavelength_nm": 400, "reflectance_percent": 21}, "interband_ε2": {"0.5 eV": 42, "0.75 eV": 29, "1 eV": 22, "1.25 eV": 17, "1.5 eV": 14, "2 eV": 8.9, "3 eV": 4.5, "5 eV": 8.0}, "colour_CIELAB": {"L*": 66, "a*": 2, "b*": 13, "C*": 13}, "sunlight_absorbed_by_an_opaque_piece_percent": 55, "daylight_through_a_10_nm_film_percent": 50, "width_of_hyperbolic_range_eV": 0.0, "absorption_of_a_small_sphere_in_water_um2_per_um3": {"400 to 700 nm": 25, "700 to 1350 nm": 9.7}, "mean_interband_ε2_from_800_to_2500_nm": 23}, "structure": {"cell": {"a": 18.485, "b": 4.04, "c": 8.51, "beta": 107.52}, "sites": [["Y", "4i", 0.1611, 0, 0.6031], ["Y", "4i", 0.176, 0, 0.1172], ["Y", "4i", 0.4896, 0, 0.728], ["Au", "4i", 0.3211, 0, 0.6317], ["Te", "2a", 0, 0, 0], ["Se", "2c", 0, 0, 0.5], ["Se", "4i", 0.3413, 0, 0.1463]], "relaxed_in": "r²SCAN+rVV10", "starting_structure": "a calculated one from the Alexandria database"}, "ground_state": {"method": "r²SCAN+rVV10", "program": "dft", "energy_above_hull_meV_per_atom": 40, "magnetic_order": "none"}, "notes_on_the_results": {"notes": ["The free electrons' plasma energy is 2.71 eV (3.0 at 14° from c, 2.7 along b and 2.3 at 31° from a). The plasmon is given for light polarised in the direction in which the crystal conducts best. That polarisation's ε₁ first rises through zero at 1.81 eV, but with an ε₂ of 9.1 that is too damped to count as a plasmon. The lowest zero that is sharp, or has little loss, is the plasmon at 14.89 eV.", "Up to 8 eV, the mean ε₂ of the transitions between bands has a local peak of 8.2 at 5.1 eV. For light polarised in the direction in which the crystal conducts best, the ε₂ of the transitions between bands is already over 1 at 0.3 eV, the lowest energy that is looked at, so no onset is given. A clear window, in which it stays under 1 just above the plasmon, is looked for only where the plasmon lies under 5 eV.", "At 633 nm, by axis, ε is −0.37 + 7.3i along b, 0.14 + 12i at 50° from c and 1.0 + 7.9i at 33° from a. Depending on the polarisation, the reflectance runs from 35 to 45%, a contrast of 10 points.", "Between 0.5 and 5 eV, a small sphere of it in water absorbs with its most prominent peak at 2.64 eV, where its cross-section for each volume is 28 μm² per μm³ and ε is 0.69 + 5.4i for the polarisation that absorbs most. By 5 eV that cross-section has risen further, to 36. The sphere's plasmon needs ε₁ near −3.5 and a small ε₂.", "From 0.40 eV to 1.65 eV, ε₁ is negative for one polarisation and positive for another, and that is the widest of several such stretches. But to count as hyperbolic it has to be larger in size than ε₂ in both, and no such range is 0.05 eV wide. Within that stretch it comes nearest at 1.24 eV, where ε is −7.0 + 18i along b and 4.7 + 18i at 48° from a."]}, "run_times": {"this_property": ["r²SCAN+rVV10 single point with independent-particle optics (12 atoms, 225 k-points, 199 bands, k·p interpolation between the k-points): 66 s on 16 vCPUs (AMD EPYC)."]}}